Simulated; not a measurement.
{"formula": "CoRuGa2", "space_group": "P4/mmm", "property": "optical response and colour of a metal", "method": {"name": "r²SCAN", "program": "dft", "known_error": "In our tests on 21 metals, its reflectance near 633 nm missed the measured one by 4 percentage points in the median, but by 19 to 28 in copper, TiN and AuAl₂, and in an earlier test by 38 in VN."}, "notes": ["The spectrum is that of independent particles, without local fields or spin–orbit coupling. The free electrons' damping isn't calculated, but taken as 0.1 eV. The transitions between bands are smeared by 0.1 eV, and their lifetimes, which would smooth peaks and dips, are left out.", "A reflectance is a flat surface's at normal incidence, and the colour is that of its mirror reflection in daylight. They and ε are means over polarisations. The film is free-standing and has that mean ε, and the sunlight is AM1.5G. The sphere is far smaller than the wavelength, and a value for a range is a mean over photon energy.", "These are the figures of the magnetic order that is given, and can change much with that order. The plasma energy and colour can be far off if the moments are false. Its magnetic order, with its orbitals, has less symmetry than the structure, and so adds to any difference between polarisations. Domains, or warmth, would average that part out.", "The lowest plasmon is taken as the first energy at which ε₁ rises through zero with an ε₂ under 2, or under 5 if that zero is sharp. The strongest peak of energy loss can lie far higher. Over 8 eV ε₁ often grazes zero, so the plasmon can be many eV wide, and another zero could have counted. Its energy hasn't been tested against measurement.", "The remaining notes are on the crystal's structure and ground state.", "r²SCAN puts the magnetic metals Cr, Fe and Co too low in energy beside many of their compounds, so one that has been made can seem unstable, most of all where that element is among its competing phases.", "r²SCAN can give a metal moments that are too large, or that the real one lacks, and can choose the wrong order."], "caution": "The crystal's structure or ground state is in some doubt; see the notes after the results.", "structure": {"cell": {"a": 2.959, "c": 5.787}, "sites": [["Co", "1a", 0, 0, 0], ["Ru", "1b", 0, 0, 0.5], ["Ga", "2h", 0.5, 0.5, 0.2416]], "relaxed_in": "r²SCAN", "starting_structure": "a calculated one from the Open Quantum Materials Database"}, "values": {"unscreened_plasma_energy_of_free_electrons_eV": 4.56, "polarisation_of_plasmon_and_onset": "across c", "lowest_plasmon_eV": 20.23, "interband_onset_eV": null, "reflectance_percent": {"450 nm": 42, "550 nm": 45, "633 nm": 50, "650 nm": 51}, "permittivity_at_633_nm": {"ε1": -0.53, "ε2": 15}, "interband_ε2": {"0.5 eV": 44, "0.75 eV": 33, "1 eV": 25, "1.25 eV": 25, "1.5 eV": 19, "2 eV": 15, "3 eV": 12, "5 eV": 7.1}, "plasmonic_quality_−ε1/ε2_at_633_nm": 0.03, "colour_CIELAB": {"L*": 74, "a*": 2, "b*": 5, "C*": 5}, "sunlight_absorbed_by_an_opaque_piece_percent": 44, "daylight_through_a_10_nm_film_percent": 33, "width_of_hyperbolic_range_eV": null, "absorption_of_a_small_sphere_in_water_um2_per_um3": {"400 to 700 nm": 18, "700 to 1350 nm": 6.8}, "mean_interband_ε2_from_800_to_2500_nm": 28}, "ground_state": {"method": "r²SCAN", "program": "dft", "energy_above_hull_meV_per_atom": 74, "magnetic_order": "antiferromagnetic"}, "notes_on_the_results": {"notes": ["The free electrons' plasma energy is 4.56 eV (4.8 across c and 3.9 along c). The plasmon is given for light polarised across c, where the crystal conducts best. That polarisation's ε₁ first rises through zero at 2.20 eV, but with an ε₂ of 13 that is too damped to count as a plasmon. The lowest zero that is sharp, or has little loss, is the plasmon at 20.23 eV.", "Up to 8 eV, the mean ε₂ of the transitions between bands has a local peak of 14 at 7.0 eV. For light polarised across c, the ε₂ of the transitions between bands is already over 1 at 0.3 eV, the lowest energy that is looked at, so no onset is given. A clear window, in which it stays under 1 just above the plasmon, is looked for only where the plasmon lies under 5 eV.", "At 633 nm, by axis, ε is −1.4 + 15i across c and 1.2 + 16i along c. Depending on the polarisation, the reflectance runs from 48 to 54%, a contrast of 5 points by the unrounded values.", "Between 0.5 and 5 eV, a small sphere of it in water absorbs with its most prominent peak at 4.32 eV, where its cross-section for each volume is 38 μm² per μm³ and ε is 1.7 + 7.0i for the polarisation that absorbs most. The sphere's plasmon needs ε₁ near −3.5 and a small ε₂.", "From 1.66 eV to 2.67 eV, ε₁ is negative for one polarisation and positive for another, and that is the widest of several such stretches. But to count as hyperbolic it has to be larger in size than ε₂ in both, and no such range is 0.05 eV wide. Within that stretch it comes nearest at 2.20 eV, where ε is −0.01 + 13i across c and 0.55 + 12i along c.", "The order of its spins splits polarisations that the structure makes alike, so its contrast between polarisations and any hyperbolic range may owe something to that order, and aren't given as values.", "The remaining notes are on the crystal's structure and ground state.", "Another structure of this formula, one from the Materials Project in space group Fm-3m, lies 12 meV per atom below the crystal.", "In its magnetic order, a distortion strains the crystal by up to 0.9%, which is averaged out in the structure that is given."]}, "run_times": {"this_property": ["r²SCAN single point with independent-particle optics (8 atoms, 864 k-points, 113 bands, k·p interpolation between the k-points, spin-polarised): 75 s on 16 vCPUs (AMD EPYC)."]}}